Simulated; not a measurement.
{"formula": "Ca4SbTe2I", "space_group": "I4/mmm", "property": "band gap", "method": {"name": "HSE06, without phonons or spin–orbit coupling, but for the values that name the coupling", "program": "dft", "known_error": "In our tests on 150 semiconductors to which it gave 1 to 4 eV, HSE06 missed the measured gap by 0.3 eV on average, and was up to about 1 eV too narrow in ionic ones."}, "notes": ["The change that spin–orbit coupling makes to the gap is from HSE06 made self-consistent with it.", "In our tests on 16 gaps under 4 eV, HSE06 with the coupling was 0.2 eV narrower than measured on average, and it can be 1 eV narrower in an ionic crystal."], "structure": {"cell": {"a": 6.35, "c": 12.904}, "sites": [["Ca", "4c", 0, 0.5, 0], ["Ca", "4e", 0, 0, 0.234], ["Sb", "2a", 0, 0, 0], ["Te", "4d", 0, 0.5, 0.25], ["I", "2b", 0, 0, 0.5]], "relaxed_in": "r²SCAN+rVV10", "starting_structure": "a calculated one from the Alexandria database"}, "values": {"band_gap_eV": 1.77, "gap_type": "direct", "valence_top_at": "Γ", "conduction_bottom_at": "Γ", "least_direct_gap_eV": 1.77, "band_gap_with_spin_orbit_eV": 1.59, "least_direct_gap_with_spin_orbit_eV": 1.59}, "ground_state": {"method": "r²SCAN+rVV10", "program": "dft", "energy_above_hull_meV_per_atom": 14, "band_gap_eV": 1.39, "band_gap_with_spin_orbit_eV": 1.23, "magnetic_order": "none"}, "run_times": {"this_property": ["HSE06 single point with band energies (8 atoms, 75 k-points, bands at 2 k-points): 23 s on 16 vCPUs (Intel Xeon).", "HSE06 single point (8 atoms, 16 k-points): 14 s on 16 vCPUs (Intel Xeon).", "HSE06+SOC single point (8 atoms, 16 k-points): 43 s on 16 vCPUs (Intel Xeon).", "Together these used 21 vCPU-minutes."]}}